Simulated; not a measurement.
{"formula": "Rb3Ca2RhO6", "space_group": "C2/m", "property": "refractive index and optical absorption", "method": {"name": "r²SCAN by independent particles, moved to HSE06's gap, without excitons, local fields, phonons or spin–orbit coupling", "program": "dft", "known_error": "We have no test on magnets, and in our tests on 54 other crystals with direct gaps over 1.2 eV, it missed the refractive index measured below the gap by 3% on average."}, "notes": ["The onsets share the error of HSE06's gap. In our one test on a magnet of a 4d or 5d metal HSE06's gap was about 2 eV wider than the measured one, and in 44 magnetic insulators of 3d metals it missed by 0.7 eV on average.", "Coordinates of k are in the reciprocal axes of the conventional cell.", "The remaining notes are on the crystal's structure and ground state.", "r²SCAN can choose the wrong magnetic order, or give one to a crystal that really has none."], "caution": "Some of these results are doubtful; see the notes after them.", "values": {"refractive_index_at_long_wavelengths": 2.27, "electronic_permittivity": 5.15, "refractive_index_at_589_nm": 1.04, "refractive_index_at_589_nm_by_polarisation": {"at 35° from a": 0.05, "at 34° from b": 1.24, "at 32° from c": 1.84}, "birefringence_at_long_wavelengths": 0.26, "birefringence_at_589_nm": 1.783, "abbe_number": null, "onset_of_direct_absorption_at_1_per_μm_eV": 1.72, "onset_above_band_gap_eV": 0.07, "onset_of_direct_absorption_at_10_per_μm_eV": 1.75, "direct_absorption_at_589_nm_per_μm": 5.7, "efficiency_of_an_ideal_solar_cell_0.5_μm_thick_by_direct_absorption_percent": 17.2}, "structure": {"cell": {"a": 5.869, "b": 10.101, "c": 6.637, "beta": 107.09}, "sites": [["Rb", "2a", 0, 0, 0], ["Rb", "4g", 0, 0.3315, 0], ["Ca", "4h", 0, 0.1653, 0.5], ["Rh", "2d", 0, 0.5, 0.5], ["O", "4i", 0.2661, 0, 0.6792], ["O", "8j", 0.2014, 0.3567, 0.6733]], "relaxed_in": "r²SCAN", "starting_structure": "a calculated one from the Alexandria database"}, "ground_state": {"method": "r²SCAN", "program": "dft", "energy_above_hull_meV_per_atom": 35, "magnetic_order": "ferromagnetic", "kind_of_order_is_decided_in_this_method": false}, "notes_on_the_results": {"notes": ["Every transition is moved up by 1.39 eV, which makes the least direct gap 1.72 eV, as in HSE06. The band gap in HSE06 is 1.65 eV, and without phonons nothing is absorbed between the two.", "The transition across r²SCAN's least direct gap, at a point near k = (0.25, 0.22, −0.24), is weak: its Kane energy 2|p|²/m is 0.06 eV, as a mean over polarisations. No transition at that point up to 3.0 eV higher has a mean Kane energy of 1 eV. But absorption is strong just above that gap, so the transition across the least direct gap doesn't describe the edge.", "The polarisations' onsets lie close together: their spread, from where one reaches 1 per μm to where all do, is 0.04 eV.", "Up to 9 eV, the mean ε₂, smoothed by 0.1 eV, has peaks of 7.9 at 1.9 eV, 4.3 at 3.2 eV, 5.1 at 5.6 eV and 6.4 at 7.3 eV.", "Light of 589 nm lies above the direct gap, so the index there is the real part of a complex one, which we haven't tested and which can change fast with the wavelength. The mean index doesn't rise from 656 nm to 486, where it is 2.39 and 2.21, so it has no Abbe number.", "The mean indices, the absorption, its onsets and the efficiency are from n and k averaged over the three principal polarisations, whose permittivities are the eigenvalues of the complex tensor. The electronic permittivity is the mean of those eigenvalues in the static limit, and so needn't be the mean index squared. At 589 nm the three polarisations have indices of 0.05, 1.24 and 1.84, and coefficients 4πk/λ of 16, 0.57 and 0.23 per μm. Where the polarisations differ much, a real film or powder can be far from their mean, depending on its grains' size and orientation. For the first polarisation, ε₁ is negative, and a flat face would reflect 87% of the light, so the coefficient says how fast light dies away inside the crystal, and not how much of a beam is absorbed. Strong transitions at lower photon energies push at least one polarisation's ε₁ near or below zero there. Local fields and those transitions' lifetimes would move and weaken that resonance, so the values at this wavelength are only rough.", "Sunlight (AM1.5G) offers 24.0 mA/cm² above the band gap of 1.65 eV, of which a film 500 nm thick on a mirror, with no reflection at its front, absorbs 14.0 by direct transitions. With only the radiative loss of a perfect absorber with that gap, a film's efficiency would be 17.2%. That is as uncertain as the absorption near the edge.", "At photon energies where a polarisation has a negative ε₁ and an ε₂ under 0.05, it reflects light and hardly absorbs it, so its k counts as zero in the absorption, the onsets and the efficiency.", "The shift exceeds the gap that it corrects, so the strength of the absorption near the edge is uncertain. Where that absorption is strong, the index is uncertain too, even at long wavelengths. In a magnet one shift for all transitions is crude, and those within an ion's own shell, which colour many such crystals, are missing. Its magnetic order, with its orbitals, has less symmetry than the given structure, and so adds to any difference between polarisations. Domains, or warmth, would average that part out.", "HSE06 can hold up moments and open a false gap in a compound of a 4d or 5d metal that is really a metal, as many ruthenates and molybdates are.", "The remaining notes are on the crystal's structure and ground state.", "A distortion to a lower symmetry strains the crystal by up to 0.5% and shifts atoms by up to 0.05 Å, which is averaged out in the structure that is given.", "Without a U, the gap in r²SCAN of a compound with moments on an open d shell can be several times too narrow.", "The ground state leaves out spin–orbit coupling, which is strong on Rh, and can change or remove the moments, and with them the order and any gap."]}, "run_times": {"this_property": ["HSE06 single point with band energies (12 atoms, 48 k-points, bands at 11 k-points, spin-polarised): 72 s on 16 vCPUs (Intel Xeon).", "r²SCAN single point with independent-particle optics (12 atoms, 245 k-points, 106 bands, k·p interpolation between the k-points, spin-polarised): 88 s on 16 vCPUs (Intel Xeon).", "r²SCAN single point with independent-particle optics (12 atoms, 245 k-points, 1 k-point for the optics, 30 empty bands, spin-polarised): 61 s on 16 vCPUs (Intel Xeon).", "Together these used 59 vCPU-minutes."]}}